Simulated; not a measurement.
{"formula": "Ba2Cu2Zn3", "space_group": "C2/m", "property": "electric field gradients and quadrupole couplings", "method": {"name": "r²SCAN", "program": "dft", "known_error": "In our tests on 74 crystals, 83 quadrupole couplings of various elements lay typically 10% from the measured ones, and within 25% four times in five, though small ones can be far off."}, "notes": ["The gradients are for atoms at rest. Vzz is the tensor's principal value of largest size. A coupling is the size of eQVzz/h, for the isotope's tabulated quadrupole moment Q (Stone, IAEA, INDC(NDS)-0833, 2021). A site's number counts its element's sites in the structure's order."], "caution": "Some of these results are doubtful; see the notes after them.", "values": {"sites": {"Ba": {"Vzz_1e21_V_per_m2": -18.4, "asymmetry": 0.5, "isotope": "137Ba", "quadrupole_coupling_size_MHz": 105, "highest_NQR_line_MHz": 54.7}, "Cu": {"Vzz_1e21_V_per_m2": 4.83, "asymmetry": 0.35, "Vzz_axis": "at 82° to its shortest bond (to Zn)", "isotope": "63Cu", "quadrupole_coupling_size_MHz": 25.7, "highest_NQR_line_MHz": 13.1}, "Zn1": {"Vzz_1e21_V_per_m2": 5.43, "asymmetry": 0.39, "isotope": "67Zn", "quadrupole_coupling_size_MHz": 16.0, "highest_NQR_line_MHz": 4.67}, "Zn2": {"Vzz_1e21_V_per_m2": 3.94, "asymmetry": 0.3, "isotope": "67Zn", "quadrupole_coupling_size_MHz": 11.6, "highest_NQR_line_MHz": 3.43}}}, "structure": {"cell": {"a": 11.865, "b": 4.095, "c": 7.837, "beta": 123.26}, "sites": [["Ba", "4i", 0.368, 0, 0.2436], ["Cu", "4i", 0.38, 0, 0.8024], ["Zn", "2a", 0, 0, 0], ["Zn", "4i", 0.1648, 0, 0.4238]], "relaxed_in": "r²SCAN", "starting_structure": "a calculated one from the Alexandria database"}, "ground_state": {"method": "r²SCAN", "program": "dft", "energy_above_hull_meV_per_atom": 47, "magnetic_order": "none"}, "notes_on_the_results": {"notes": ["By Löwdin's projections, Cu's d orbitals hold 9.80 electrons, and dxy + dx²−y² − (dxz + dyz)/2 − dz² is −0.01, with z along the axis of Vzz. These counts move charge from anions to cations, so they compare only between sites with like neighbours, and to about 0.03 electron. A positive imbalance makes Vzz more positive, but uneven p orbitals, which aren't counted, often outweigh it.", "At Ba, Zn1 and Zn2, a coarser mesh of k-points may change the gradient by up to a quarter, or by 0.04 × 10²¹ V/m² where it is small."]}, "run_times": {"this_property": ["r²SCAN single point with electric field gradients, 2 runs (7 atoms): 20 s (1,176 k-points) and 37 s (2,700 k-points) on 16 vCPUs (AMD EPYC).", "r²SCAN single point (7 atoms, 640 k-points): 19 s on 16 vCPUs (AMD EPYC).", "Together these used 20 vCPU-minutes."]}}